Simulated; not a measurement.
{"formula": "Tl(H2)(SeH)", "space_group": "P2_1/c", "property": "effective masses", "method": {"name": "r²SCAN+rVV10 without spin–orbit coupling or phonons, as the bare bands' conductivity masses, averaged over each edge's carriers at 300 K", "program": "The DFT code and BoltzTraP2 26.3.1", "known_error": "Without spin–orbit coupling, masses in compounds of Tl, Pb, Bi, Po or At can be far off, and in our tests on two lead chalcogenides were about four times the measured ones or more."}, "notes": ["The layers lie in the bc plane.", "A carrier's mass is the harmonic mean over directions.", "The distance to the next band is the least at one k-point, among the states within 0.1 eV of the edge.", "Spin–orbit coupling on its heavy atoms can change the masses markedly.", "Coordinates of k are in the reciprocal axes of the conventional cell.", "The remaining notes are on the crystal's structure and ground state.", "The gap in r²SCAN+rVV10 is typically 20 to 30% too narrow, by our tests.", "With spin–orbit coupling a gap in r²SCAN+rVV10 is usually too narrow, so it needn't be nearer the real one than the gap without."], "caution": "The crystal's structure or ground state is in some doubt; see the notes after the results.", "values": {"electron_mass_mₑ": 0.64, "electron_masses_by_direction_mₑ": {"normal to the ab plane": 0.3, "along a": 1.4, "along b": 1.6}, "electron_mass_within_layers_mₑ": 0.5, "electron_density_of_states_mass_mₑ": 1.9, "effective_density_of_conduction_states_at_300_K_per_cm3": 6.5e+19, "conduction_bottom_at": "near k = (0.2, 0.15, 0.04)", "distance_to_the_next_conduction_band_eV": 0.27, "hole_mass_mₑ": 1.8, "hole_masses_by_direction_mₑ": {"at 22° from a": 1.4, "along b": 1.7, "at 18° from [101]": 2.5}, "hole_mass_within_layers_mₑ": 1.9, "hole_density_of_states_mass_mₑ": 3.1, "effective_density_of_valence_states_at_300_K_per_cm3": 1.3e+20, "valence_top_at": "near k = (0.42, 0, −0.22)", "distance_to_the_next_valence_band_eV": 0.3}, "structure": {"cell": {"a": 6.29, "b": 7.939, "c": 7.269, "beta": 91.31}, "sites": [["Tl", "4e", 0.2579, 0.1817, 0.0081], ["H", "4e", -0.1398, 0.0402, 0.3505], ["H", "4e", -0.0302, 0.4829, 0.8208], ["H", "4e", 0.2759, 0.7793, 0.1913], ["Se", "4e", 0.5894, 0.0942, 0.7155]], "relaxed_in": "r²SCAN+rVV10", "starting_structure": "a calculated one from the Alexandria database"}, "ground_state": {"method": "r²SCAN+rVV10", "program": "dft", "energy_above_hull_meV_per_atom": 37, "magnetic_order": "none"}, "notes_on_the_results": {"notes": ["The remaining notes are on the crystal's structure and ground state.", "The crystal's relaxation moved far from the starting structure."]}, "run_times": {"this_property": ["r²SCAN+rVV10 single point with band energies, 6 runs (20 atoms, 36 k-points): from 15 s (bands at 52 k-points) to 27 s (bands at 320 k-points) on 16 vCPUs (Intel Xeon), summing to 2.1 min.", "r²SCAN+rVV10 single point with band energies (20 atoms, 36 k-points, bands at 2 k-points): 18 s on 4 vCPUs (Intel Xeon).", "BoltzTraP2, band interpolation and Boltzmann transport (20 atoms, 6 bands, 787 irreducible k-points): 24 s on 4 vCPUs (AMD EPYC).", "Together these used 37 vCPU-minutes."]}}